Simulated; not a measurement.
{"formula": "La4SnSbTe2", "space_group": "P2/m", "property": "Mössbauer parameters", "of": {"nucleus": "119Sn"}, "method": {"name": "r²SCAN+rVV10", "program": "dft", "known_error": "In our tests its isomer shifts missed 27 measured ones by 0.12 mm/s on average, and its splittings were typically a quarter off, and too large for tin(II)."}, "notes": ["The parameters are for atoms at rest. Velocities are for the γ ray of 23.87 keV. The splitting has the sign of eQVzz, for the excited level's tabulated quadrupole moment Q of −132 mb (Stone, IAEA, INDC(NDS)-0833, 2021).", "The isomer shift is against CaSnO₃ or SnO₂, from the density at the nucleus by a straight line that is fitted to the measured shifts of 27 sites. How well it ranks similar crystals hasn't been tested.", "Spin–orbit coupling is left out, which can move the gradients at and beside Sn, Sb and Te. In our tests it moved some heavy elements' by next to nothing, and Bi's in Bi₂Se₃ by over half."], "values": {"sites": {"Sn": {"isomer_shift_mm_per_s": 1.97, "quadrupole_splitting_mm_per_s": -0.12, "Vzz_1e21_V_per_m2": 1.43, "asymmetry": 0.39, "Vzz_axis": "at 60° to its shortest bond (to La)"}}}, "structure": {"cell": {"a": 7.979, "b": 4.613, "c": 7.988, "beta": 109.5}, "sites": [["La", "2m", 0.2399, 0, 0.7489], ["La", "2n", 0.2399, 0.5, 0.2447], ["Sn", "1a", 0, 0, 0], ["Sb", "1f", 0, 0.5, 0.5], ["Te", "1e", 0.5, 0.5, 0], ["Te", "1g", 0.5, 0, 0.5]], "relaxed_in": "r²SCAN+rVV10", "starting_structure": "a calculated one from the Alexandria database"}, "ground_state": {"method": "r²SCAN+rVV10", "program": "dft", "energy_above_hull_meV_per_atom": 2, "magnetic_order": "none"}, "notes_on_the_results": {"notes": ["By Löwdin's projections, Sn's valence shell holds 1.39 s and 3.26 p electrons, of which the p orbital along the axis of Vzz holds 1.10 electrons, and the two across it 1.08 each on average. These counts move charge from anions to cations, so they compare only between sites with like neighbours, and to about 0.03 electron. In our tests an imbalance of under 0.2 electron followed the gradient poorly. In a few test crystals an s electron was worth about +3.6 mm/s of shift, and a p electron −0.4."]}, "run_times": {"this_property": ["r²SCAN+rVV10 single point with electric field gradients, 2 runs (8 atoms): 27 s (686 k-points) and 43 s (1,458 k-points) on 16 vCPUs (AMD EPYC).", "r²SCAN+rVV10 single point (8 atoms, 336 k-points): 22 s on 16 vCPUs (AMD EPYC).", "Together these used 25 vCPU-minutes."]}}